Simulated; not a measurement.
{"fragment": "Si3H8", "formula": "Si3H8", "covered_by": "Si*, 18 in the cell, or 11.8 a nm²", "face": "TaSi₂(10-12)", "about": "Part of a network of reactions for the thermal atomic layer deposition of TaSi2 on itself. The slab was cut from the crystal at rev-vdW-DF2's lattice (a = 4.800, c = 6.586 Å), and is 7.6 Å thick, with its lowest 52% of atoms held and Si outermost. In rev-vdW-DF2 it had the lowest surface energy of 24 endings of 6 low-index faces that aren't polar, each in its smallest cell, at chemical potentials midway between those of the film's equilibria with its two neighbouring solids. In rev-vdW-DF2's tests of this slab with Cl, CO and an adatom, a finer k-mesh than the energies' moved an energy of adsorption by up to 0.009 eV (0.6%), a wider cell (where the site was the same) by 0.01 eV (0.7%), and more held layers by 0.06 eV (3.8%), where the percentages are of those energies' mean size.", "method": "Plane-wave PAW DFT in our DFT code. rev-vdW-DF2 made the structures and vibrations, from starts that learned potentials proposed, and r²SCAN+rVV10, optB88-vdW and RPBE are single points on those structures. optB88-vdW is close kin to rev-vdW-DF2, so their agreement shows little. RPBE has no dispersion, so it binds large fragments too weakly, to the slab and to each other. A star marks what is adsorbed. Energies are electronic, with no zero-point energy unless they say so. PET-MAD ran with D3 dispersion. The slab is Ta27Si60, with its lowest 45 atoms held, in a cell of 1.53 nm² by 27.5 Å, with a dipole correction. Its k-mesh is 2×2 shifted for structures and 3×3 shifted for energies, which are extrapolated from a Gaussian smearing of 0.2 eV. Each energy had a search for lower electronic states. rev-vdW-DF2's also tested for a magnet, and the other methods have spin only where it found one. In a bond or a structure the slab's atoms are marked (s) and the layer's (l), and z is from the slab's highest atom under the layer alone. Atoms count as bonded within 1.22 times the sum of their covalent radii plus 0.1 Å, and hollows of different stacking aren't told apart. Wavenumbers are with the slab held still, so by the reduced mass the stretch of a bond to one of its atoms is too low, by up to about half where that atom is much the lighter. The layer is held still too, so the stretch of a heavy atom's bond to one of its light atoms can be several times too low. The layer serves as the surface. Its atoms stay near their places in the lowest arrangement found in which all touch the slab, and none of the slab's moves by over about 1.8 Å. Each energy is taken against that layer alone. Whatever the equation names is added to the whole layer. Whether such a layer would form, or last at a process's temperature, isn't tested here.", "the_layer_alone_in_rev-vdW-DF2": {"copies_by_their_bonds": {"Si to 1 Si and 1 Ta": 5, "Si to 3 Si and 1 Ta": 4, "Si to 2 Si and 2 Ta": 4, "Si to 1 Si": 2, "Si to 4 Si and 2 Ta": 1, "Si to 1 Si and 2 Ta": 1, "no bond to the slab": 1}, "contacts_of_bonding_length_between_copies": {"Si–Si": 20}, "it_rebuilds_the_face": "It moves atoms of the slab by up to about 1.6 Å."}, "known_errors": ["Against 9 binding energies of H, O and small molecules on Ru, Rh and Ir, derived from measurements, the mean absolute error was 0.33 eV (29% of the mean size) in rev-vdW-DF2, 0.49 (43%) in r²SCAN+rVV10, 0.33 (29%) in optB88-vdW and 0.29 (25%) in RPBE. In rev-vdW-DF2, all of them were too strong. RPBE's error is mostly that of NH₃ and two alkanes, which it binds too weakly or not at all. In rev-vdW-DF2, 7 differences between them of over 0.2 eV (0.61 on average) were 25% off, and 100% had the right sign. So rev-vdW-DF2 missed our pass mark (0.2 eV and 25%, with differences under 50% off and 85% right in sign). Trends between faces are barely tested. No measured case had a halogen, a precursor or a large ligand, or was on Mo or a compound.", "That check is of clean faces. Among spectators only two values were checked, water's binding among O on Ru and CO's barrier to burning among O on Rh (with 0.44 of a layer, against the measured 0.5), and the mean absolute error was 0.18 eV (20% of the mean size) in rev-vdW-DF2, 0.33 (37%) in r²SCAN+rVV10, 0.18 (21%) in optB88-vdW and 0.27 (30%) in RPBE. These are too few for a pass.", "A lower arrangement may exist. A fragment that is no step's reactant has seldom had such a start.", "Of 161 random states and tops on covered faces, a search twice as long from another seed found one lower by over 0.1 eV for 29 (18%), by 1.12 eV at most, and only a higher one for 25. It found one for 1 of the 2 that had none.", "In 14 random cases with no spin in the narrower cells, VASP's r²SCAN+rVV10 gave the saddles' heights over their two ends within 0.008 eV of this program's on average (1.0% of their mean size), and 0.04 eV at worst."], "search": "The learned potential PET-MAD relaxed 112 starts, and then 64 changes to the lowest. The starts brought the free molecule down onto the layer, so a lower form may lie behind a barrier. Another learned potential relaxed the lowest again, with more starts. DFT relaxed 5 of the proposed structures.", "reaction": "Si3H8(g) → Si3H8*", "its_energy_eV": {"covered": {"rev-vdW-DF2": -0.66, "r²SCAN+rVV10": -0.61, "optB88-vdW": -0.77, "RPBE": 0.45, "range": "1.22 eV, 196% of their mean size (0.16 eV without RPBE)", "signs": "differ, but only by RPBE's"}, "clean": {"rev-vdW-DF2": -1.15, "r²SCAN+rVV10": -1.23, "optB88-vdW": -1.01, "RPBE": -0.08}}, "rise_from_the_clean_face_eV": {"rev-vdW-DF2": 0.49, "r²SCAN+rVV10": 0.61, "optB88-vdW": 0.24, "RPBE": 0.53, "range": "0.37 eV, 79% of their mean size (0.37 eV without RPBE)", "signs": "agree"}, "in_rev-vdW-DF2": {"bonded": "no bond to the slab", "bonded_on_the_clean_face": "Si to 1 Si and 2 Ta; H to 1 Ta (×2)", "bonds_to_the_slab_Å": "none, and the nearest contact is 2.79 Å", "own_bonds_Å": {"Si1–H2": 1.5, "Si1–H3": 1.5, "Si1–H4": 1.5, "Si1–Si5": 2.35, "Si5–H6": 1.5, "Si5–H7": 1.5, "Si5–Si8": 2.36, "Si8–H9": 1.5, "Si8–H10": 1.5, "Si8–H11": 1.5}, "bader_charge_e": -0.08, "bader_charges_e": {"Si1": 1.9, "Si5": 1.29, "Si8": 1.92}, "work_function_eV": {"the_layer_alone": 4.92, "with_it": 4.88}, "wavenumbers_cm-1": "39 41 53 61 69 96 118 133 162 363 375 428 446 468 536 545 647 666 827 843 892 895 901 905 911 2082 2102 2108 2115 2123 2125 2138 2145", "structure_Å": "Si1 0.00 0.00 3.49; H2 0.08 -0.62 4.85; H3 1.36 0.52 3.13; H4 -0.35 -1.08 2.51; Si5 -1.59 1.74 3.46; H6 -1.72 2.28 4.85; H7 -1.12 2.86 2.59; Si8 -3.69 0.93 2.74; H9 -4.73 1.10 3.80; H10 -3.58 -0.53 2.42; H11 -4.17 1.63 1.50"}, "notes": ["Si3H8* is bound differently on the clean face (Si to 1 Si and 2 Ta; H to 1 Ta (×2)), so the two faces' values are of unlike states."], "doubts": ["Some of these results are doubtful; see the notes after them."], "notes_on_the_results": {"doubts": ["In rev-vdW-DF2 3 of 4 starts of Si3H8* on the clean face didn't stay as they were. The lowest of those became SiH3SiH2* + SiH2* + H*, 0.81 eV below the given state, which may be short-lived.", "On PET-MAD 12 of 48 starts of Si3H8* on the clean face broke up, so it may split as it lands. Its state is only the lowest that stayed whole."]}, "run_times": ["a search for a fragment's layers with the learned potential PET-MAD (120 atoms): 3,167 s on 16 vCPUs (AMD EPYC).", "anneals by molecular dynamics, and relaxations with a learned potential, and not DFT (105 atoms): 94 s on one shared H100.", "relaxations with a learned potential, and not DFT, 2 runs (105 to 116 atoms): 2 to 11 s each on one shared H100.", "rev-vdW-DF2 relaxation of a slab in our DFT code, 9 runs (105 to 116 atoms): 73 to 356 s each on 16 vCPUs (AMD EPYC, Intel Xeon).", "rev-vdW-DF2 single point on a slab in our DFT code, with a search for lower electronic states, 4 runs (105 to 116 atoms): 32 to 478 s each on 16 vCPUs (AMD EPYC).", "a search for a fragment's poses with the learned potential PET-MAD (116 atoms): 880 s on 16 vCPUs (Intel Xeon).", "r²SCAN+rVV10 single point on a slab in our DFT code, with a search for lower electronic states, 2 runs (105 to 116 atoms): 184 to 628 s each on 16 vCPUs (AMD EPYC, Intel Xeon).", "optB88-vdW single point on a slab in our DFT code, with a search for lower electronic states, 2 runs (105 to 116 atoms): 74 to 201 s each on 16 vCPUs (AMD EPYC, Intel Xeon).", "RPBE single point on a slab in our DFT code, with a search for lower electronic states, 2 runs (105 to 116 atoms): 79 to 111 s each on 16 vCPUs (AMD EPYC, Intel Xeon).", "rev-vdW-DF2 force constants of an adsorbate by finite differences in our DFT code, 2 runs (116 atoms): 1,033 to 2,035 s each on 16 vCPUs (Intel Xeon)."]}